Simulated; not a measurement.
{"material": "AlN with Y on 33.3% of the cation sites, as a (0001) film at +2% biaxial strain", "wanted": "its permittivity, stiffness and piezoelectric constants", "series": ["AlN with 16 X on cation sites, in a cell of 48 formula units, as a film at +2% strain: the element X changes", "AlN with n Y on cation sites, in a cell of 48 formula units, as a film at +2% strain: the number n changes", "AlN with 16 Y on cation sites, in a cell of 48 formula units, as a film: the strain changes"], "method": "Plane-wave PAW DFT in our DFT code, at 0 K, in a neutral periodic cell of 48 formula units, Al32Y16N48, with a smooth cutoff centred at 570 eV (510 in HSE06). Structures were searched with the learned potential PET-MAD, and relaxed on the forces of r²SCAN+rVV10. The cations are in one fixed quasi-random arrangement. The film is a bulk cell with no surfaces, whose plane is held at this strain from the same composition's stress-free wurtzite phase (positive is tensile). Its height is free. Values in r²SCAN, PBEsol and LDA are each relaxed again in that functional, on its own lattice. Gaps are between the last filled and the first empty level on four k-points that include Γ, after a search for lower electronic states, and HSE06's are on the r²SCAN+rVV10 structures. Optical permittivities and Born charges are by perturbation theory, on k-points that our DFT code refines. The ions' harmonic response, the stiffness and the Berry phases are by finite differences on the k-point (¼, ¼, ¼).", "definitions": "Permittivities are relative and at fixed strain, stiffnesses are at fixed field, and piezoelectric constants are the proper ones. All are those of one domain, with no part from moving walls, hopping defects or a change of phase. Axis 3 is c, from a cation to the anion that it bonds along c, and the tensors are averaged about it. d33f = e33/C33 and e31f = e31 − e33·C13/C33 are a clamped film's, kt² = e33²/(e33² + ε₀·ε33·C33), and the sound speed is the longitudinal one at open circuit. Stiffnesses are the slopes of the stress in the strained state, and C13 is that of σ3. The effective polar frequency is that at which one vibration with all the Born charges' strength would give the ions' part of the permittivity. The shifts are means along axis 3, for a field or a strain along it, and linearity is tested only there. Coordinations are Hoppe's effective ones.", "known_errors": ["Mean errors of r²SCAN+rVV10 against measurements at room temperature, with marks that were set beforehand: undoped wurtzites' stiffness, 5% on 15 values (mark 10%); undoped wurtzites' piezoelectric constants, 17% on 6 values (mark 20%); undoped wurtzites' static permittivity, 8% on 5 values (mark 15%); AlScN's stiffness, 5% on 14 values (mark 10%) and 8% on 6 changes with doping (mark 50%); AlScN's piezoelectric constants e, 10% on 11 values (mark 20%) and 22% on 2 changes with doping (mark 50%); AlScN's piezoelectric constants d, 13% on 7 values (mark 30%); d33 in wurtzite alloys other than AlScN, 57% on 4 values (mark 30%), which misses; their gain in d33, 37% on 6 changes with doping (mark 50%); AlN alloys' coupling, 36% on 7 values (mark 30%) and 65% on 2 changes with doping (mark 50%), which misses; AlN alloys' sound speed, 6% on 5 values (mark 7%) and 20% on 3 changes with doping (mark 50%); AlN alloys' static permittivity, 19% on 8 values (mark 20%); wurtzites' optical permittivity, 12% on 11 values (mark 10%) and 37% on 5 changes with doping (mark 50%), which misses.", "For AlN and its alloys alone, the sizes were off by these amounts: static permittivity −35 to +15% (9 values); constants e −13 to +24% (14 values); constants d −22 to +28% (9 values); coupling −4 to +94% (7 values); stiffness −16 to +14% (19 values); optical permittivity −6 to −3% (3 values).", "Most alloys' measured values are films' or resonators', and laboratories differ by up to about half, so that error may not all be the method's. Strained films, GaN's piezoelectric constants and hosts other than AlN, GaN and ZnO weren't checked against measurements.", "Against denser k-meshes, in three alloys, the semilocal permittivities, stiffnesses and e33 moved by 0.2% at most, and the shears' e by under 2%.", "In 8 polar cells VASP, along our DFT code's patterns of shifts, differed on average by 12.6% in the ions' part of ε33, 1.2% in e33 and 0.3% in C33.", "In 12 nitride alloys, the standard deviation between two or three quasi-random arrangements was 0 to 8% in e33, 1 to 12% in d33f and 0 to 5% in ε33."], "phases": {"wurtzite": {"static_permittivity_33": {"r²SCAN+rVV10": 14.72, "r²SCAN": 14.86, "PBEsol": 15.79, "LDA": 15.33}, "static_permittivity_11": {"r²SCAN+rVV10": 10.77, "r²SCAN": 10.83, "PBEsol": 11.28, "LDA": 11.04}, "optical_permittivity_33": {"r²SCAN+rVV10": 5.28, "r²SCAN": 5.25, "PBEsol": 5.83, "LDA": 5.75}, "optical_permittivity_11": {"r²SCAN+rVV10": 5.2, "r²SCAN": 5.17, "PBEsol": 5.69, "LDA": 5.64}, "e33_C_per_m2": {"r²SCAN+rVV10": 2.37, "r²SCAN": 2.32, "PBEsol": 2.57, "LDA": 2.63}, "e31_C_per_m2": {"r²SCAN+rVV10": -0.67, "r²SCAN": -0.65, "PBEsol": -0.71, "LDA": -0.74}, "e15_C_per_m2": {"r²SCAN+rVV10": -0.27, "r²SCAN": -0.25, "PBEsol": -0.27, "LDA": -0.29}, "d33f_pm_per_V": {"r²SCAN+rVV10": 11.38, "r²SCAN": 11.19, "PBEsol": 13.61, "LDA": 13.21}, "e31f_C_per_m2": {"r²SCAN+rVV10": -1.97, "r²SCAN": -1.9, "PBEsol": -2.24, "LDA": -2.32}, "thickness_coupling_kt2_percent": {"r²SCAN+rVV10": 17.2, "r²SCAN": 16.5, "PBEsol": 20.0, "LDA": 20.4}, "C33_GPa": {"r²SCAN+rVV10": 209, "r²SCAN": 208, "PBEsol": 189, "LDA": 199}, "C11_GPa": {"r²SCAN+rVV10": 241, "r²SCAN": 240, "PBEsol": 232, "LDA": 243}, "C12_GPa": {"r²SCAN+rVV10": 120, "r²SCAN": 117, "PBEsol": 119, "LDA": 127}, "C13_GPa": {"r²SCAN+rVV10": 114, "r²SCAN": 112, "PBEsol": 113, "LDA": 119}, "C44_GPa": {"r²SCAN+rVV10": 89, "r²SCAN": 89, "PBEsol": 85, "LDA": 88}, "sound_speed_along_c_km_per_s": {"r²SCAN+rVV10": 7.92, "r²SCAN": 7.9, "PBEsol": 7.66, "LDA": 7.79}, "gap_eV": {"r²SCAN+rVV10": 2.99, "r²SCAN": 3.03, "PBEsol": 2.55, "LDA": 2.51, "HSE06": 3.77}, "lattice_constants_A": {"r²SCAN+rVV10": [3.413, 5.059], "r²SCAN": [3.417, 5.074], "PBEsol": [3.417, 5.033], "LDA": [3.391, 4.989]}, "what_explains_them_in_r²SCAN+rVV10": {"c_over_a": 1.482, "mean_u": 0.4031, "least_and_most_buckling_of_a_column_A": [0.16, 0.67], "volume_per_cation_site_A3": 25.51, "density_g_per_cm3": 4.011, "by_element": {"Al": {"coordination": 3.9, "bond_A": 1.936, "bader_charge_e": 2.48, "born_charge_11_33_e": [2.63, 2.74], "shift_against_N_pm_per_MV_per_cm": 0.36, "shift_against_N_pm_per_percent_of_strain": 1.16}, "Y": {"coordination": 4.2, "bond_A": 2.25, "bader_charge_e": 1.97, "born_charge_11_33_e": [3.15, 3.42], "shift_against_N_pm_per_MV_per_cm": 0.57, "shift_against_N_pm_per_percent_of_strain": 2.03}, "N": {"coordination": 3.4, "bond_A": 1.985, "bader_charge_e": -2.31, "born_charge_11_33_e": [-2.8, -2.97]}}, "mean_stress_in_the_plane_GPa": 5.0, "effective_polar_frequency_11_33_per_cm": [517, 419], "ions'_part_of_the_permittivity_33": {"linear": 9.45, "between fields of ±1 MV/cm": 9.43}, "with_the_ions_clamped": {"e33_C_per_m2": -0.4, "C33_GPa": 338}, "ions'_part_of_e33_C_per_m2": {"linear": 2.77, "between strains of ±0.5%": 2.78}}}}, "changes": {"from": "AlN with Y on 33.3% of the cation sites, as a (0001) film at 0% biaxial strain", "the wurtzite phase's static permittivity along c": {"r²SCAN+rVV10": 0.93, "r²SCAN": 0.97, "PBEsol": 1.21, "LDA": 1.11, "methods_agree_on_the_sign": "yes"}, "the wurtzite phase's e33, in C/m²": {"r²SCAN+rVV10": 0.27, "r²SCAN": 0.28, "PBEsol": 0.34, "LDA": 0.32, "methods_agree_on_the_sign": "yes"}, "the wurtzite phase's d33 with its plane clamped, in pm/V": {"r²SCAN+rVV10": 2.13, "r²SCAN": 2.18, "PBEsol": 2.86, "LDA": 2.59, "methods_agree_on_the_sign": "yes"}, "the wurtzite phase's thickness coupling kt², in %": {"r²SCAN+rVV10": 3.5, "r²SCAN": 3.5, "PBEsol": 4.3, "LDA": 4.1, "methods_agree_on_the_sign": "yes"}, "the wurtzite phase's C33, in GPa": {"r²SCAN+rVV10": -18, "r²SCAN": -19, "PBEsol": -19, "LDA": -19, "methods_agree_on_the_sign": "yes"}}, "r²SCAN+rVV10_structure_of_the_wurtzite_phase": {"cell_A": [[10.238, 0.0, 0.0], [0.0, 11.822, 0.0], [0.0, 0.0, 10.118]], "fractional_positions": {"Al": "0.9989 0.0170 0.0002; 0.1662 0.2402 0.0018; 0.9957 0.1563 0.2512; 0.9920 0.0131 0.5058; 0.1412 0.2571 0.5033; 0.9916 0.1728 0.7535; 0.1593 0.4108 0.7532; 0.9879 0.6757 0.2652; 0.1489 0.9294 0.2616; 0.9846 0.4938 0.5164; 0.9899 0.6723 0.7434; 0.1547 0.9243 0.7542; 0.3296 0.1683 0.2696; 0.5107 0.4049 0.2678; 0.5178 0.2466 0.4914; 0.3424 0.4941 0.0106; 0.5056 0.7434 0.9977; 0.5212 0.9194 0.2644; 0.5222 0.7500 0.5103; 0.5126 0.9061 0.7455; 0.8309 0.2437 0.9948; 0.6765 0.1554 0.2667; 0.6807 0.9955 0.5069; 0.8330 0.2476 0.5096; 0.6770 0.1628 0.7420; 0.8279 0.4104 0.7483; 0.6535 0.4950 0.9972; 0.8416 0.9224 0.2658; 0.6827 0.5021 0.5114; 0.8270 0.7500 0.5128; 0.6755 0.6665 0.7510; 0.8441 0.9270 0.7426", "Y": "0.1550 0.4082 0.2295; 0.9901 0.4956 0.9718; 0.1519 0.7593 0.0005; 0.1501 0.7597 0.4908; 0.3378 0.9956 0.0021; 0.5050 0.2564 0.0117; 0.3420 0.9962 0.4829; 0.3258 0.1657 0.7272; 0.5088 0.4145 0.7322; 0.3423 0.6765 0.2383; 0.3277 0.4897 0.4810; 0.3352 0.6717 0.7447; 0.6741 0.0012 0.9929; 0.8296 0.4070 0.2480; 0.8262 0.7625 0.9857; 0.6750 0.6659 0.2454", "N": "0.9951 0.0031 0.1940; 0.1635 0.2193 0.1926; 0.9887 0.1697 0.4428; 0.1279 0.4103 0.4490; 0.0010 0.0135 0.6925; 0.1343 0.2606 0.6913; 0.9988 0.1766 0.9439; 0.1858 0.4034 0.9613; 0.9876 0.5299 0.1903; 0.1461 0.7667 0.2342; 0.9699 0.6524 0.4577; 0.1403 0.9417 0.4435; 0.9949 0.4977 0.7140; 0.1427 0.7643 0.7164; 0.9906 0.6697 0.9243; 0.1462 0.9390 0.9408; 0.3424 0.0016 0.2376; 0.5054 0.2398 0.2379; 0.3245 0.1939 0.4609; 0.5316 0.4094 0.4594; 0.3354 0.9722 0.7102; 0.5240 0.2325 0.6803; 0.3231 0.1737 0.9467; 0.4945 0.4318 0.9479; 0.3534 0.4816 0.2165; 0.5135 0.7777 0.1819; 0.3550 0.6825 0.4691; 0.5366 0.9039 0.4500; 0.3085 0.4879 0.6982; 0.5300 0.7520 0.6944; 0.3427 0.6567 0.9831; 0.5088 0.8900 0.9287; 0.6763 0.0003 0.2185; 0.8327 0.2230 0.1859; 0.6790 0.1593 0.4536; 0.8307 0.4102 0.4705; 0.6750 0.9987 0.6989; 0.8333 0.2484 0.6965; 0.6803 0.1748 0.9275; 0.8023 0.4012 0.9429; 0.6465 0.4831 0.1855; 0.8512 0.7709 0.2082; 0.6740 0.6628 0.4641; 0.8410 0.9175 0.4584; 0.6931 0.5128 0.6960; 0.8321 0.7580 0.7046; 0.6512 0.6514 0.9451; 0.8595 0.9386 0.9264"}}, "run_times": ["one phase's search with PET-MAD, and its r²SCAN+rVV10 relaxations in our DFT code (96 atoms): 172 s on 4 vCPUs (AMD EPYC).", "one phase's search with PET-MAD, and its r²SCAN+rVV10 relaxations in our DFT code (96 atoms): 146 s on 8 vCPUs (AMD EPYC).", "one phase's r²SCAN+rVV10 relaxations in our DFT code as a clamped film, with starts and steps from PET-MAD (96 atoms): 175 s on 8 vCPUs (AMD EPYC).", "r²SCAN+rVV10 relaxations and responses to fields and strains, for 1 phase, in our DFT code (96 atoms): 1,460 s on 16 vCPUs (AMD EPYC 9755).", "the phases relaxed again in r²SCAN, in our DFT code, with steps from PET-MAD (96 atoms): 276 s on 8 vCPUs (Intel Xeon).", "r²SCAN relaxations and responses to fields and strains, for 1 phase, in our DFT code (96 atoms): 906 s on 16 vCPUs (Intel Xeon).", "the phases relaxed again in PBEsol, in our DFT code, with steps from PET-MAD (96 atoms): 185 s on 8 vCPUs (Intel Xeon).", "PBEsol relaxations and responses to fields and strains, for 1 phase, in our DFT code (96 atoms): 385 s on 16 vCPUs (AMD EPYC).", "the phases relaxed again in LDA, in our DFT code, with steps from PET-MAD (96 atoms): 51 s on 8 vCPUs (AMD EPYC).", "LDA relaxations and responses to fields and strains, for 1 phase, in our DFT code (96 atoms): 271 s on 16 vCPUs (AMD EPYC).", "HSE06 single points in our DFT code, with a search for lower electronic states (96 atoms): 125 s on 16 vCPUs (AMD EPYC)."]}